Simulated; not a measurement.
{"formula": "RaAcAgS3", "space_group": "C2/m", "property": "relaxed structure and formation energy", "method": {"name": "r²SCAN+rVV10", "program": "dft", "known_error": "On compounds with a large volume per atom in our tests, it missed measured formation enthalpies by 0.06 eV per atom and volumes by 1.7% on average."}, "notes": ["A learned potential took the relaxation's first steps, and DFT finished it. No distortion of lower symmetry was looked for, except any that an order of spins or orbitals brings, so the crystal may be unstable against one.", "The values with spin–orbit coupling rest on a further run, with no atom moved. All the others leave it out.", "The hull is built from a list of measured and predicted phases of these elements, in the same method. Most of those were relaxed by a learned potential and then loosely by DFT, which in a few left the potential's cell as it was.", "In our tests the cohesive energies of 22 transition metals missed by 0.4 eV per atom on average, and a compound carries its elements' errors in proportion.", "A label such as S1 counts that element's sites, in the structure's order.", "Our list of phases has no other structure of this formula, so none was compared.", "Nearly all the compounds of Ra from which the hull is built are copies of like elements' compounds, so a missing competing phase is likelier than usual.", "Radium and actinium have no stable isotopes, so this crystal is radioactive.", "r²SCAN+rVV10 puts Cu's and Ag's filled d levels too high, so such a compound's gap is typically 0.6 to 1.1 eV too narrow, and can close."], "structure": {"cell": {"a": 18.574, "b": 4.333, "c": 8.783, "beta": 104.23}, "sites": [["Ag", "4i", 0.0203, 0, 0.7103], ["Ra", "4i", 0.3687, 0, 0.9316], ["Ac", "4i", 0.3374, 0, 0.4144], ["S", "2a", 0, 0, 0], ["S", "2d", 0, 0.5, 0.5], ["S", "4i", 0.1719, 0, 0.3585], ["S", "4i", 0.1729, 0, 0.8187]], "relaxed_in": "r²SCAN+rVV10", "before_relaxation": {"source": "a guess, made by putting other elements into another crystal's structure, with its cell estimated from like compounds, by learned potentials and a fit to DFT's volumes", "space_group": "C2/m", "cell": {"a": 18.33, "b": 4.353, "c": 8.927, "beta": 104.53}, "sites": [["Ag", "4i", 0.0018, 0, 0.6994], ["Ra", "4i", 0.3651, 0, 0.9334], ["Ac", "4i", 0.3357, 0, 0.4117], ["S", "2a", 0, 0, 0], ["S", "2d", 0, 0.5, 0.5], ["S", "4i", 0.1668, 0, 0.3592], ["S", "4i", 0.1722, 0, 0.8158]]}}, "values": {"formation_energy_eV_per_atom": -1.849, "energy_above_hull_meV_per_atom": 44, "cohesive_energy_eV_per_atom": 4.83, "band_gap_eV": 1.57, "gap_is_direct": true, "least_direct_gap_eV": 1.57, "density_g_per_cm3": 6.37, "volume_Å3_per_atom": 28.55, "magnetic_order": "none", "formation_energy_with_spin_orbit_eV_per_atom": -1.846, "band_gap_with_spin_orbit_eV": 1.55, "least_direct_gap_with_spin_orbit_eV": 1.55, "dimensions_of_bonding": 3, "is_polar": false, "nearest_neighbours_Å": {"Ag–S": 2.66, "Ac–S": 2.93, "Ra–S": 3.21}, "neighbours": {"Ag": "4 S (1 at 2.66, 1 at 2.76 and 2 at 2.81 Å) [AgS₄, with angles of 93, 101 and 127°]", "Ra": "7 S at 3.21 to 3.53 Å", "Ac": "6 S at 2.93 to 2.99 Å [AcS₆ octahedron, angles 83 to 94°]", "S1": "2 Ag at 2.66 Å (180° apart) and 4 Ra at 3.21 Å", "S2": "4 Ag at 2.81 Å and 2 Ac at 2.93 Å", "S3": "3 Ac (2 at 2.98 and 1 at 2.99 Å) and 2 Ra at 3.29 Å", "S4": "1 Ag at 2.76 Å, 2 Ac at 2.95 Å and 3 Ra (2 at 3.31 and 1 at 3.53 Å)"}, "shortest_distances_of_other_pairs_Å": {"Ag–Ag": 3.58, "Ag–Ac": 3.78, "Ag–Ra": 3.96}, "lowest_mixture_of_other_formulas": [{"formula": "RaAc2S4", "space_group": "I-42d", "share_of_atoms": 0.467, "formation_energy_eV_per_atom": -2.502, "structure_is_by_analogy": true}, {"formula": "Ra2AcAg5S6", "space_group": "C2/m", "share_of_atoms": 0.467, "formation_energy_eV_per_atom": -1.227, "structure_is_by_analogy": true}, {"formula": "RaS", "space_group": "Fm-3m", "share_of_atoms": 0.067, "formation_energy_eV_per_atom": -2.289, "structure_is_by_analogy": true}], "energy_above_that_mixture_meV_per_atom": 44}, "notes_on_the_results": {"notes": ["Through its 4 S, Ag shares edges with 1 Ag, 2 Ra and 2 Ac, and corners with 5 Ag (Ag–S–Ag 101 to 180°), 3 Ra and 2 Ac. Through its 7 S, Ra shares faces with 2 Ra, edges with 2 Ag, 3 Ra and 4 Ac, and corners with 3 Ag, 2 Ra and 4 Ac. Through its 6 S, Ac shares edges with 2 Ag, 4 Ra and 4 Ac, and corners with 2 Ag, 4 Ra and 1 Ac (Ac–S–Ac 180°).", "The formation energy is relative to fcc Ag, bcc Ra, fcc Ac and orthorhombic S₈.", "No moments survive from a start with parallel spins.", "The band gap is direct, at Γ."]}, "run_times": {"relaxation_and_ground_state": ["The learned potential PET-MAD, first guess at the structure, which DFT may not use (12 atoms): 14 s on 4 vCPUs (AMD EPYC).", "r²SCAN+rVV10 single point, 2 runs (12 atoms, 24 k-points): 96 s and 2.1 min (spin-polarised) on 4 vCPUs (Intel Xeon).", "r²SCAN+rVV10 single point (12 atoms, 135 k-points): 20 s on 16 vCPUs (Intel Xeon).", "r²SCAN+rVV10 relaxation (12 atoms, 24 k-points, 15 steps): 2.1 min on 16 vCPUs (Intel Xeon).", "r²SCAN+rVV10 single point with band energies (12 atoms, 36 k-points, bands at 64 k-points): 20 s on 16 vCPUs (Intel Xeon).", "r²SCAN+rVV10 single point with band energies (12 atoms, 36 k-points, bands at 6 k-points): 65 s on 4 vCPUs (Intel Xeon).", "r²SCAN+rVV10+SOC single point with band energies (12 atoms, 24 k-points, bands at 9 k-points): 68 s on 16 vCPUs (Intel Xeon).", "Together these used 83 vCPU-minutes."]}}